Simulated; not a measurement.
{"formula": "SrCa2Zn4", "space_group": "Immm", "property": "orbital make-up of the electronic states", "method": {"name": "r²SCAN, with Löwdin's projections of the states", "program": "our DFT code", "known_error": "In our tests on 61 crystals, our DFT code and VASP agreed within 0.05 eV on a centre and 1 point on a share nine times in ten, but another choice of orbitals often changes a share by 10 to 60% of itself, and typically moves a centre by 0.1 eV, or by 0.3 for an early metal's d and 0.7 for a metal's p."}, "notes": ["Our DFT code projects the states on free atoms' orbitals, made orthogonal by Löwdin's method, and our own script averages over energy, so counts and shares are approximate.", "A shell's centre is the mean energy of the middle 80% of its filled states, over all its element's atoms, and its marks are the means around their 10% and 90% points. Its count includes its share of the bonds, so a formally empty shell has one too.", "In our tests against measurement (in arXiv:1505.05245 and arXiv:2007.11150), r²SCAN put the d states of Zn and Cd 1.6 to 3.2 eV too high.", "Energies are from the Fermi level, and states are counted down to −17 eV. A shell may have gaps between its marks, so its centre is a mean and needn't be a level. Weight in a distant band can pull a mark far out, and the centre too.", "Densities of states are of both spins, and are converged to about 5%, except beside narrow peaks and in dips. Those at the Fermi level are averaged over about 0.1 eV, so beside a steep edge they take in its tail.", "The empty d shells of Sr and Ca are projected on for the shares, and not for the counts.", "The d shells of Sr and Ca are wide enough to take in part of the neighbours' states, so their weight at the Fermi level can be too high."], "caution": "Some of these results are doubtful; see the notes after them.", "structure": {"cell": {"a": 4.232, "b": 4.474, "c": 19.035}, "sites": [["Sr", "2a", 0, 0, 0], ["Ca", "4j", 0.5, 0, 0.3124], ["Zn", "4i", 0, 0, 0.432], ["Zn", "4j", 0.5, 0, 0.1378]], "relaxed_in": "r²SCAN", "starting_structure": "a calculated one from the Alexandria database"}, "values": {"filled_shells": {"Zn 3d": {"electrons_per_atom": 10.0, "centre_eV": -7.36, "lower_mark_eV": -7.7, "upper_mark_eV": -7.0}}, "states_at_the_fermi_level_per_eV_per_atom": 0.84, "mean_states_per_eV_per_atom_in_ranges_from_the_fermi_level": {"−1.5 to 0 eV": 0.49, "−0.3 to 0 eV": 0.7, "0 to 0.3 eV": 0.79, "0 to 1.5 eV": 0.69}, "shares_at_the_fermi_level_percent": {"Ca 3d": 28, "Sr 4d": 21, "the rest": 50}, "states_at_the_fermi_level_per_eV_per_atom_of_its_element": {"Sr 4d": 1.24, "Ca 3d": 0.82, "Zn 3d": 0.006}}, "ground_state": {"method": "r²SCAN", "program": "our DFT code", "energy_above_hull_meV_per_atom": 28, "magnetic_order": "none"}, "notes_on_the_results": {"notes": ["Within 1.5 eV of the Fermi level the density of states, per eV and atom and averaged over about 0.1 eV, is highest (0.84) at the Fermi level. Within 1.5 eV of the Fermi level it is lowest (0.32) at −1.40 eV.", "The rest of the states lies in shells that aren't named, such as most elements' outer s, or in no orbital, as between the atoms. At the Fermi level it is so large that the named shells are a poor description. Most metals' empty p shells aren't projected on, so their neighbours' counts and shares take in part of that weight."]}, "run_times": {"this_property": ["Our DFT code, r²SCAN single point with density of states, 2 runs (7 atoms, 9×9×9 k-mesh, 16×16×16 k-mesh for the density of states): 32 to 34 s each on 16 vCPUs (AMD EPYC).", "Of these, the runs added for the analysis of the shells (methods run: r²SCAN) used 9.1 vCPU-minutes.", "Of these, the runs added for the analysis of the Fermi level (methods run: r²SCAN) used 8.5 vCPU-minutes.", "A calculation may also rest on runs that weren't added for it."]}}